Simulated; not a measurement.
{"formula": "Mg2AgAl2", "space_group": "C2/m", "property": "plasma frequency and Fermi velocity", "method": {"name": "r²SCAN", "program": "The DFT code and BoltzTraP2 26.3.1", "known_error": "In our tests on 28 metals, its plasma frequencies missed the measured ones by 13% in the median and were mostly too high, most of all in the magnets Fe and FeSn, at 1.7 and 2.6 times the measured."}, "notes": ["BoltzTraP2 interpolated the bands from 1690 irreducible k-points. The sums over the Fermi surface are at 300 K, without spin–orbit coupling. The plasma frequency is Drude's, unscreened. All electrons are taken to have one mean free path λ, which isn't calculated. Correlations that make electrons heavier are left out."], "values": {"plasma_frequency_eV": 6.84, "rms_fermi_velocity_1e5_m_per_s": 10.2, "resistivity_times_mean_free_path_1e-16_ohm_m2": 11.6, "lowest_plasma_frequency_eV": 4.99, "highest_plasma_frequency_eV": 7.77, "resistivity_times_mean_free_path_along_best_axis_1e-16_ohm_m2": 9.43, "resistivity_times_mean_free_path_along_worst_axis_1e-16_ohm_m2": 18.4}, "structure": {"cell": {"a": 12.871, "b": 4.728, "c": 3.089, "beta": 100.42}, "sites": [["Mg", "4i", 0.3896, 0, 0.1399], ["Ag", "2a", 0, 0, 0], ["Al", "4i", 0.1926, 0, 0.4563]], "relaxed_in": "r²SCAN", "starting_structure": "a calculated one from the Alexandria database"}, "ground_state": {"method": "r²SCAN", "program": "dft", "energy_above_hull_meV_per_atom": 86, "magnetic_order": "none"}, "notes_on_the_results": {"notes": ["The plasma frequency is 7.77 eV along b, 7.43 along c and 4.99 normal to the bc plane, with a root mean square of 6.84. On their own k-mesh, these sums have 0.32 states per eV and atom at the Fermi level.", "The resistivity times λ is 9.43 × 10⁻¹⁶ Ω m² along b, 10.3 along c and 18.4 normal to the bc plane, with a harmonic mean of 11.6.", "The remaining notes are on the crystal's structure and ground state.", "The crystal's relaxation began in space group P-1 with 10 atoms in the primitive cell, and ended within 0.03 Å of the higher symmetry of space group C2/m."]}, "run_times": {"this_property": ["r²SCAN single point with band energies, 3 runs (5 atoms, 480 k-points): from 13 s (bands at 218 k-points) to 21 s (bands at 320 k-points) on 4 vCPUs (Intel Xeon), summing to 52 s.", "r²SCAN single point with band energies, 2 runs (5 atoms, 480 k-points): 10 s (bands at 622 k-points) and 11 s (bands at 1,690 k-points) on 16 vCPUs (Intel Xeon).", "BoltzTraP2, band interpolation and Boltzmann transport, 3 runs (5 atoms): from 8 s (4 bands, 218 irreducible k-points) to 15 s (4 bands, 1,690 irreducible k-points) on 4 vCPUs (AMD EPYC), summing to 32 s.", "Together these used 11 vCPU-minutes."]}}